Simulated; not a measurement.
{"formula": "BeSiP2", "space_group": "I-42d", "property": "surface energy and band edges", "of": {"face": "(1 0 1)", "termination": "half a plane of P, with Be at 0.57 Å beneath it as cut"}, "method": {"name": "r²SCAN on a slab, with HSE06 for the band edges that are marked so", "program": "dft", "known_error": "In our tests on ten faces, ionisation energies were on average 0.4 eV off in HSE06 and 0.8 in r²SCAN, and up to 1.1 and 1.7 too low (MgO), and seven faces' affinities 0.3 and 0.4 eV off on average, and up to 0.9 and 1.2; the surface energy is untested."}, "notes": ["The band edges are the crystal's own, and leave out the face's states in the gap.", "The cut leaves half of one plane on each side, and a face that ends in a whole plane can have very different values.", "The cut breaks 10.3 Be–P (2.17 Å) and 3.4 Si–P (2.25 Å) bonds per nm², for the two new faces together.", "The slab is bare and stoichiometric. A learned potential (PET-OMat) chose its cut and starting positions, from which r²SCAN relaxed it, with its middle held. A reconstruction may have been missed.", "The remaining notes are on the crystal's structure and ground state.", "The gap in r²SCAN is typically 20 to 30% too narrow, by our tests."], "caution": "Some of these results are doubtful; see the notes after them.", "values": {"surface_energy_J_per_m2": 1.42, "ionisation_energy_eV": 5.28, "electron_affinity_eV": 3.81, "ionisation_energy_hse06_eV": 5.53, "electron_affinity_hse06_eV": 3.66, "gap_at_face_eV": 1.08, "empty_surface_states_below_conduction_bottom_eV": 0.38, "tensile_surface_stress_averaged_over_directions_N_per_m": 3.3, "outer_atoms_move_out_from_slab_middle_A": {"P": -0.2}}, "structure": {"cell": {"a": 5.117, "c": 10.201}, "sites": [["Be", "4a", 0, 0, 0], ["Si", "4b", 0, 0, 0.5], ["P", "8d", 0.2367, 0.25, 0.125]], "relaxed_in": "r²SCAN", "starting_structure": "a calculated one from the Alexandria database", "slab": {"atoms": 80, "thickness_A": 22.9, "surface_cell": {"a": 5.12, "b": 11.41, "gamma": 90.0}}}, "ground_state": {"method": "r²SCAN", "program": "dft", "energy_above_hull_meV_per_atom": 0, "magnetic_order": "none"}, "notes_on_the_results": {"notes": ["Relaxing forms new Be–Si bonds of 2.39 Å.", "It moves Be atoms by up to 1.1 Å, so the values are of a face that has rearranged, and may no longer end as it was cut.", "Another cut of this face gives 1.6 J/m², as the mean of its two sides.", "Another cut of this face gives 1.4 J/m², as the mean of its two sides."]}, "run_times": {"this_property": ["The learned potential PET-OMat, first guess at the structure, which DFT may not use (8 atoms): 10 s on 4 vCPUs (AMD EPYC).", "The learned potential PET-OMat, screening and relaxations of candidate slabs, 3 runs (at most 128 atoms): from 39 s (1 face) to 3.0 min (13 faces) on 16 vCPUs (AMD EPYC), summing to 4.8 min.", "r²SCAN relaxation in a fixed cell, 11 runs (cell with vacuum): from 9 s (24 atoms, 9 k-points, 5 steps) to 64 s (40 atoms, 48 k-points, 6 steps) on 16 vCPUs (AMD EPYC), summing to 5.3 min.", "r²SCAN single point, 9 runs: from 7 s (8 atoms, 112 k-points) to 53 s (8 atoms, 1,485 k-points) on 4 vCPUs (AMD EPYC), summing to 2.9 min.", "r²SCAN single point, 19 runs: from 9 s (48 atoms, 4 k-points, cell with vacuum) to 74 s (40 atoms, 99 k-points, cell with vacuum) on 16 vCPUs (AMD EPYC), summing to 8.9 min.", "r²SCAN single point with band energies, 4 runs (cell with vacuum): from 37 s (40 atoms, 16 k-points, bands at 20 k-points) to 77 s (80 atoms, 12 k-points, bands at 17 k-points) on 16 vCPUs (AMD EPYC), summing to 4.0 min.", "r²SCAN single point with band energies, 2 runs (8 atoms, bands at 1 k-point): 5 s (147 k-points) and 6 s (75 k-points) on 4 vCPUs (AMD EPYC).", "HSE06 single point with band energies (8 atoms, 147 k-points, bands at 2 k-points): 31 s on 16 vCPUs (Intel Xeon).", "HSE06 single point, 5 runs (cell with vacuum): from 46 s (24 atoms, 4 k-points) to 12 min (48 atoms, 8 k-points) on 16 vCPUs (AMD EPYC), summing to 28 min.", "Together these used 14 vCPU-hours.", "These runs were for 6 cuts of its faces together."]}}